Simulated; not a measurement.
{"material": "amorphous Hf₇₅Mg₂₅ oxide", "family": "amorphous high-κ oxides", "design": {"base": "Hf", "second": "Mg", "second_percent": 25, "third": null, "third_percent": 0, "fourth": null, "fourth_percent": 0, "nitrogen": 0}, "nominal_atomic_percent": {"Hf": 27.27, "Mg": 9.09, "O": 63.64}, "method": "One cell of this glass, which learned potentials quenched from the melt and DFT then relaxed. One cell's values scatter about the glass's. Springs kept the hot anions from pairing. So fast a quench leaves more disorder than a real glass has, and the composition may really crystallise or unmix. VASP then calculated the cells in r²SCAN+rVV10 at one k-point, without spin. A cell counts as relaxed if no force is over 0.15 eV/Å. A learned potential proposes how the ions follow a strain or a field, and directions in which it slides are pinned. That can leave one cell's modulus a fifth too high. The moduli are Voigt's averages, an upper bound. Neighbours are counted within 1.32 times the cation's usual distance to its three nearest anions, and their means are over the cations. The mean bond length averages each kind of bond's median. The formation energy is from the elements' crystals and molecules, whose runs had their own cutoff and k-meshes, with no correction. The electrons' responses are plain r²SCAN's. The spectrum is of independent electrons on a finer mesh, with the empty bands raised by HSE06's shift. Tauc's line is fitted where α is 30,000 to 200,000 per cm, and no gap is given where it ends well below the cells' lowest transitions. The index is at 633 nm, from ε∞ in a finite field, with that spectrum's dispersion.", "check_against_measurements": {"summary": "Against measurements on dense films and bulk glasses of oxides and oxynitrides, this method's mean error, and its root-mean-square error in a change, were: density 1% low and 5% (45 cases); Young's modulus 18% low and 21% (29 cases); index 1% high and 3% (34 cases); dielectric constant κ 3% low and 37% (76 cases); Tauc gap 13% low and 23% (31 cases, and 1 with no value). Over amorphous materials of all sorts, they were 1% high and 2% for 50 bond lengths, and 1% high and 13% for 53 coordination numbers. No formation energy or thermal conductivity was compared.", "properties": {"density": {"bar": "met", "least_change_taken_as_resolved": "12%"}, "Young's modulus": {"bar": "missed, with an error in a change of 21% (23% among films), against a bar of 11% and 64% for predicting no change", "least_change_taken_as_resolved": "26%"}, "refractive index": {"bar": "missed, with an error in a change of 4.1% among films, against a bar of 3.5% and 19% for predicting no change", "least_change_taken_as_resolved": "7%"}, "dielectric constant κ": {"bar": "missed, with an error in a change of 37% (45% among films), against a bar of 15% and 90% for predicting no change", "least_change_taken_as_resolved": "57%"}, "Tauc gap": {"bar": "missed, with an error in a change of 23%, against a bar of 9% and 39% for predicting no change", "least_change_taken_as_resolved": "26%"}, "mean bond length": {"bar": "missed, with an error in a change of 2.7% among films, against a bar of 2% and 22% for predicting no change", "least_change_taken_as_resolved": "4%"}, "mean coordination number": {"bar": "missed, with an error in a change of 13% (15% among films), against a bar of 10% and 69% for predicting no change", "least_change_taken_as_resolved": "17%"}}}, "atoms_in_the_cell": {"Hf": 27, "Mg": 9, "O": 63}, "density_g_per_cm3": 8.238, "youngs_modulus_gpa": 148.028, "mean_coordination": 5.889, "mean_bond_length_angstrom": 2.085, "formation_energy_ev_per_atom": -3.572, "bulk_modulus_gpa": 116.331, "shear_modulus_gpa": 57.468, "failures": [], "structure_from_the_learned_potential": {"cubic_cell_side_angstrom": 10.694, "positions_angstrom": {"Hf": [[5.571, 10.237, 3.859], [0.619, 0.094, 6.485], [8.058, 3.065, 3.763], [2.297, 4.207, 0.623], [9.192, 1.956, 1.048], [6.723, 8.486, 1.341], [3.89, 6.957, 9.504], [3.394, 4.678, 6.724], [10.37, 5.032, 5.948], [0.415, 3.409, 8.731], [0.064, 7.802, 4.382], [1.705, 7.875, 7.343], [7.556, 6.987, 9.204], [2.008, 7.746, 1.303], [5.514, 2.455, 1.263], [8.804, 1.751, 7.408], [3.23, 1.643, 5.641], [3.307, 1.31, 8.892], [9.724, 9.367, 9.566], [0.824, 10.616, 1.248], [7.525, 3.851, 9.747], [7.162, 4.526, 6.43], [10.29, 5.242, 2.483], [7.598, 6.972, 4.21], [5.245, 9.137, 6.83], [4.082, 10.282, 0.783], [3.99, 7.292, 4.215]], "Mg": [[8.976, 10.269, 3.835], [6.527, 0.556, 9.486], [10.541, 6.408, 9.985], [2.105, 9.821, 3.953], [5.34, 5.723, 1.417], [8.202, 9.402, 6.663], [5.994, 1.487, 6.581], [4.621, 3.925, 3.917], [1.064, 2.712, 3.628]], "O": [[0.412, 1.754, 1.871], [6.855, 5.21, 8.3], [3.743, 3.278, 1.619], [1.264, 9.094, 5.562], [0.473, 9.442, 8.015], [9.452, 7.555, 8.704], [1.726, 6.963, 9.078], [2.505, 0.451, 7.195], [8.209, 8.423, 10.67], [0.474, 6.486, 1.209], [1.276, 4.145, 2.284], [4.391, 5.718, 3.202], [8.409, 10.614, 8.416], [8.524, 6.002, 6.09], [6.028, 4.217, 0.31], [5.233, 4.502, 5.86], [7.377, 4.938, 4.328], [8.939, 8.523, 5.056], [4.97, 1.388, 4.867], [0.584, 4.631, 10.221], [6.991, 2.381, 8.217], [1.525, 0.989, 4.712], [9.374, 0.401, 5.908], [0.567, 8.826, 0.217], [9.7, 0.171, 0.278], [7.28, 1.921, 0.254], [5.837, 7.741, 5.088], [8.911, 3.819, 1.957], [7.591, 2.564, 5.765], [5.121, 0.182, 7.911], [3.915, 5.265, 8.494], [2.841, 3.426, 4.849], [5.796, 7.025, 10.421], [1.265, 4.373, 7.115], [2.233, 2.878, 9.583], [0.274, 6.933, 6.359], [4.994, 0.685, 2.276], [0.083, 9.619, 3.094], [3.402, 8.504, 0.056], [9.311, 6.945, 3.109], [2.346, 0.318, 10.44], [3.952, 9.542, 4.985], [3.842, 2.64, 7.307], [3.068, 6.576, 5.905], [3.221, 6.021, 0.633], [8.524, 1.303, 2.907], [8.592, 5.506, 10.175], [4.839, 8.751, 2.495], [4.728, 1.345, 10.313], [6.618, 10.317, 5.737], [3.745, 8.257, 7.889], [6.773, 6.757, 2.349], [6.177, 3.065, 3.026], [6.803, 8.272, 7.72], [0.488, 5.794, 4.222], [7.32, 9.459, 3.024], [9.372, 2.754, 9.757], [2.128, 7.753, 3.357], [9.344, 3.803, 7.368], [2.503, 9.908, 2.077], [5.902, 9.812, 0.06], [10.033, 3.57, 4.442], [0.12, 1.578, 7.818]]}}, "structure_relaxed_by_dft": {"cubic_cell_side_angstrom": 10.681, "positions_angstrom": {"Hf": [[5.574, 10.215, 3.849], [0.626, 0.096, 6.472], [8.034, 3.068, 3.745], [2.273, 4.205, 0.607], [9.168, 1.943, 1.042], [6.729, 8.459, 1.339], [3.895, 6.946, 9.501], [3.38, 4.686, 6.721], [10.365, 5.038, 5.931], [0.406, 3.42, 8.712], [0.074, 7.792, 4.377], [1.713, 7.872, 7.339], [7.55, 6.985, 9.19], [2.014, 7.737, 1.303], [5.489, 2.447, 1.255], [8.799, 1.746, 7.405], [3.224, 1.658, 5.644], [3.297, 1.308, 8.878], [9.722, 9.357, 9.554], [0.826, 10.602, 1.247], [7.511, 3.857, 9.75], [7.172, 4.499, 6.437], [10.265, 5.227, 2.475], [7.593, 6.964, 4.218], [5.237, 9.123, 6.818], [4.078, 10.268, 0.772], [3.99, 7.288, 4.2]], "Mg": [[8.969, 10.259, 3.84], [6.517, 0.548, 9.471], [10.53, 6.425, 9.991], [2.113, 9.81, 3.953], [5.344, 5.72, 1.424], [8.193, 9.398, 6.655], [6.0, 1.47, 6.561], [4.647, 3.932, 3.957], [1.058, 2.709, 3.616]], "O": [[0.395, 1.756, 1.871], [6.858, 5.221, 8.296], [3.694, 3.221, 1.565], [1.275, 9.081, 5.56], [0.465, 9.434, 8.001], [9.443, 7.543, 8.686], [1.726, 6.968, 9.084], [2.511, 0.434, 7.184], [8.222, 8.416, 10.663], [0.48, 6.483, 1.224], [1.263, 4.138, 2.275], [4.388, 5.702, 3.201], [8.384, 10.61, 8.412], [8.519, 5.995, 6.06], [5.998, 4.214, 0.314], [5.232, 4.481, 5.886], [7.342, 4.919, 4.336], [8.931, 8.513, 5.055], [4.959, 1.382, 4.859], [0.554, 4.637, 10.212], [6.98, 2.414, 8.184], [1.522, 0.992, 4.711], [9.365, 0.394, 5.905], [0.567, 8.813, 0.215], [9.703, 0.183, 0.253], [7.259, 1.92, 0.243], [5.833, 7.728, 5.093], [8.878, 3.807, 1.933], [7.593, 2.544, 5.739], [5.118, 0.19, 7.891], [3.887, 5.245, 8.508], [2.842, 3.445, 4.855], [5.798, 7.027, 10.421], [1.268, 4.381, 7.104], [2.196, 2.863, 9.579], [0.288, 6.922, 6.352], [4.999, 0.672, 2.271], [0.091, 9.613, 3.093], [3.404, 8.495, 0.055], [9.299, 6.928, 3.112], [2.334, 0.316, 10.424], [3.958, 9.512, 4.977], [3.801, 2.651, 7.317], [3.075, 6.58, 5.905], [3.219, 6.012, 0.635], [8.488, 1.29, 2.895], [8.577, 5.507, 10.183], [4.837, 8.717, 2.502], [4.727, 1.325, 10.29], [6.615, 10.305, 5.725], [3.752, 8.235, 7.883], [6.773, 6.732, 2.352], [6.152, 3.056, 3.02], [6.798, 8.268, 7.714], [0.5, 5.791, 4.206], [7.32, 9.432, 3.027], [9.35, 2.743, 9.722], [2.13, 7.744, 3.356], [9.327, 3.809, 7.341], [2.508, 9.898, 2.076], [5.907, 9.794, 0.063], [10.01, 3.592, 4.405], [0.13, 1.59, 7.794]]}}, "run_times": ["melt and quench on the learned potential PET-MAD-S 1.6 (with VASP's single points, to correct its pressure), 6 runs (99 atoms): 5,594 to 7,441 s each on 4 vCPUs (AMD EPYC).", "r²SCAN+rVV10 relaxation in VASP, 6 runs (99 atoms): 330 to 657 s each on 16 vCPUs (AMD EPYC).", "r²SCAN response to a field in VASP, 4 runs (99 atoms): 709 to 1,779 s each on 16 vCPUs (AMD EPYC, Intel Xeon).", "r²SCAN+rVV10 force constants in VASP, 4 runs (99 atoms): 484 to 889 s each on 16 vCPUs (AMD EPYC, Intel Xeon).", "r²SCAN+rVV10 elastic constants in VASP, 6 runs (99 atoms): 837 to 1,225 s each on 16 vCPUs (AMD EPYC).", "HSE06 levels in VASP, 4 runs (99 atoms): 158 to 267 s each on 16 vCPUs (AMD EPYC, Intel Xeon).", "r²SCAN optical spectrum in VASP, 4 runs (99 atoms): 450 to 734 s each on 16 vCPUs (AMD EPYC, Intel Xeon)."]}